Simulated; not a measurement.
{"formula": "Fe3N2", "space_group": "Pbcm", "property": "surface energy and work function", "of": {"face": "(0 1 0)", "termination": "half a plane of N, with Fe2N at 0.86 Å beneath it as cut"}, "method": {"name": "r²SCAN on a slab", "program": "dft", "known_error": "In our r²SCAN tests on four faces of Fe and Ni, work functions were 0.25 to 1.0 eV too low, and Fe's mean surface energy matched measurement; other magnets' are untested."}, "notes": ["The slab was started in the crystal's magnetic order, and no other was tried at the face.", "The surface stress is rough: in our test on one face of a metal, it went from 0.8 to 1.9 N/m with the mesh and the thickness.", "The moments are sizes, for each element's outermost atoms, however deep those lie. Each is within a sphere whose radius is about 0.4 of its atom's shortest bond, so a change in that bond at the face changes the value by that alone.", "The cut leaves half of one plane on each side, and a face that ends in a whole plane can have very different values.", "The cut breaks 21.5 Fe–N (1.87 to 2.24 Å) and 16.2 Fe–Fe (2.57 to 2.73 Å) bonds per nm², for the two new faces together.", "The slab is bare and stoichiometric. A learned potential (PET-OMat) chose its cut and starting positions, from which r²SCAN relaxed it, with its middle held. A reconstruction may have been missed, and no other thickness was tried.", "The remaining notes are on the crystal's structure and ground state.", "r²SCAN can give a metal moments that are too large, or that the real one lacks, and can choose the wrong order."], "caution": "Some of these results are doubtful; see the notes after them.", "values": {"surface_energy_J_per_m2": null, "work_function_eV": 4.84, "tensile_surface_stress_averaged_over_directions_N_per_m": 1.1, "outer_atoms_move_out_from_slab_middle_A": {"N": -0.57}, "moment_within_spheres_of_topmost_atoms_μB": {"Fe": {"least": 2.54, "greatest": 2.96}}, "their_moment_within_spheres_in_the_crystal_μB": {"Fe": 2.94}}, "structure": {"cell": {"a": 3.086, "b": 5.709, "c": 12.033}, "sites": [["Fe", "4d", 0.2466, 0.0789, 0.25], ["Fe", "8e", 0.2198, 0.1035, 0.5809], ["N", "4c", 0.745, 0.25, 0], ["N", "4d", 0.2666, 0.4069, 0.25]], "relaxed_in": "r²SCAN", "starting_structure": "a calculated one from the Open Quantum Materials Database", "slab": {"atoms": 80, "thickness_A": 11.4, "surface_cell": {"a": 6.17, "b": 12.03, "gamma": 90.0}}}, "ground_state": {"method": "r²SCAN", "program": "dft", "energy_above_hull_meV_per_atom": 155, "magnetic_order": "antiferromagnetic"}, "notes_on_the_results": {"notes": ["Relaxed in a learned potential, the crystal would itself distort in this face's cell. That may have lowered the surface energy by up to 0.15 J/m², so it isn't given as a value. The slab's free planes may have distorted too, so its other values are less sure.", "Relaxing forms new Fe–N bonds of 1.96 Å in place of severed ones.", "It moves N atoms by up to 1.3 Å, so the values are of a face that has rearranged, and may no longer end as it was cut.", "Another cut of this face, which the learned potential puts about as low or lower, wasn't calculated to the end or failed a check.", "The remaining notes are on the crystal's structure and ground state.", "The crystal's relaxation began in space group Pnma with 20 atoms in the primitive cell, and didn't keep that symmetry."]}, "run_times": {"this_property": ["The learned potential PET-OMat, first guess at the structure, which DFT may not use (40 atoms): 13 s on 4 vCPUs (AMD EPYC).", "The learned potential PET-OMat, screening and relaxations of candidate slabs, 4 runs: from 5.8 min (at most 96 atoms, 1 face) to 12 min (at most 120 atoms, 2 faces) on 16 vCPUs (AMD EPYC), summing to 34 min.", "r²SCAN relaxation in a fixed cell (120 atoms, 18 k-points, spin-polarised, cell with vacuum, 18 steps): 21 min on 32 vCPUs (AMD EPYC).", "r²SCAN relaxation in a fixed cell, 3 runs (spin-polarised, cell with vacuum): from 12 min (40 atoms, 42 k-points, 11 steps) to 33 min (80 atoms, 18 k-points, 23 steps) on 16 vCPUs, summing to 59 min.", "r²SCAN single point (120 atoms, 36 k-points, spin-polarised, cell with vacuum): 13 min on 32 vCPUs (Intel Xeon).", "r²SCAN single point, 6 runs (spin-polarised): from 1.7 min (40 atoms, 540 k-points) to 6.8 min (80 atoms, 45 k-points, cell with vacuum) on 16 vCPUs (AMD EPYC), summing to 21 min.", "Together these used 48 vCPU-hours.", "These runs were for 4 cuts of its faces together."]}}